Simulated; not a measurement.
{"formula": "Cs3AgF7", "space_group": "P4/mbm", "property": "relaxed structure and formation energy", "method": {"name": "r²SCAN", "program": "dft", "known_error": "On oxides and halides in our tests, it missed measured formation enthalpies by 0.07 eV per atom and volumes by 1% on average. Its competing phases and elements may have used any of our builds. Put on one zero, their energies agreed within 0.13 meV per atom in nine of ten, but about one magnetic run in fifty ended in another state."}, "notes": ["A learned potential took the relaxation's first steps, and DFT finished it. No distortion of lower symmetry was looked for, except any that an order of spins or orbitals brings, so the crystal may be unstable against one.", "The hull is built from a list of measured and predicted phases of these elements, in the same method. Most of those were relaxed by a learned potential and then loosely by DFT, which in a few left the potential's cell as it was.", "In our tests the cohesive energies of 22 transition metals missed by 0.4 eV per atom on average, and a compound carries its elements' errors in proportion.", "A label such as Cs1 counts that element's sites, in the structure's order.", "The formation energy is relative to bcc Cs, fcc Ag and F₂ molecules.", "Our list of phases has no other structure of this formula, so none was compared.", "Without a U, r²SCAN can turn an insulating oxide or halide with moments into a metal.", "r²SCAN can give a metal moments that are too large, or that the real one lacks, and can choose the wrong order."], "caution": "Some of these results are doubtful; see the notes after them.", "values": {"formation_energy_eV_per_atom": -2.184, "energy_above_hull_meV_per_atom": 0, "cohesive_energy_eV_per_atom": 3.19, "band_gap_eV": 0.0, "states_at_fermi_level_per_eV_per_atom": 0.49, "unenhanced_sommerfeld_coefficient_mJ_per_K2_per_mol_of_atoms": 1.16, "density_g_per_cm3": 4.69, "volume_Å3_per_atom": 20.56, "magnetic_order": "ferromagnetic", "kind_of_order_is_decided_in_this_method": false, "net_moment_μB_per_formula_unit": 1.0, "dimensions_of_bonding": 3, "is_polar": false, "nearest_neighbours_Å": {"Ag–F": 1.9, "Cs–F": 2.92}, "neighbours": {"Cs1": "14 F (4 at 3.14, 2 at 3.23 and 8 at 3.64 Å)", "Cs2": "10 F at 2.92 to 3.24 Å", "Ag": "6 F (2 at 1.90 and 4 at 2.02 Å) [AgF₆ octahedron]", "F1": "6 Cs (4 at 3.06 and 2 at 3.23 Å)", "F2": "1 Ag at 1.90 Å and 4 Cs (2 at 3.14 and 2 at 3.24 Å)", "F3": "1 Ag at 2.02 Å and 5 Cs (1 at 2.92, 2 at 3.16 and 2 at 3.64 Å)"}, "shortest_distances_of_other_pairs_Å": {"Cs–Ag": 3.9}, "lowest_mixture_of_other_formulas": [{"formula": "Cs2AgF6", "space_group": "C2/m", "share_of_atoms": 0.818, "formation_energy_eV_per_atom": -2.033, "structure_is_from": "our own calculations"}, {"formula": "CsF", "space_group": "Fm-3m", "share_of_atoms": 0.182, "formation_energy_eV_per_atom": -2.856, "structure_is_from": "the Materials Project"}], "energy_above_that_mixture_meV_per_atom": -1}, "structure": {"cell": {"a": 8.369, "c": 6.459}, "sites": [["Cs", "2a", 0, 0, 0], ["Cs", "4h", 0.1852, 0.6852, 0.5], ["Ag", "2d", 0, 0.5, 0], ["F", "2b", 0, 0, 0.5], ["F", "4g", 0.1607, 0.6607, 0], ["F", "8k", 0.3805, 0.8805, 0.2239]], "relaxed_in": "r²SCAN", "before_relaxation": {"source": "a guess, made by putting other elements into another crystal's structure, and relaxing or resizing it with learned potentials", "space_group": "P4/mbm", "cell": {"a": 8.418, "c": 6.408}, "sites": [["Cs", "2a", 0, 0, 0], ["Cs", "4h", 0.1876, 0.6876, 0.5], ["Ag", "2d", 0, 0.5, 0], ["F", "2b", 0, 0, 0.5], ["F", "4g", 0.1593, 0.6593, 0], ["F", "8k", 0.3808, 0.8808, 0.2265]]}}, "notes_on_the_results": {"notes": ["The states at the Fermi level are averaged over about 0.1 eV. Its bands overlap so little that this average may be what gives it most of them, so they and the Sommerfeld coefficient are only rough.", "The relaxed crystal is itself among the listed phases, one built by analogy with a form of Rb₃AgF₇.", "The magnetic order is undecided, since the lowest states are too close to rank with confidence.", "Any gap is under 0.05 eV, as the valence and conduction bands touch or nearly do. They are at most 0.03 eV apart."]}, "run_times": {"relaxation_and_ground_state": ["The learned potential PET-MAD, first guess at the structure, which DFT may not use (22 atoms): 11 s on 4 vCPUs (AMD EPYC).", "r²SCAN single point, 3 runs (22 atoms): from 25 s (72 k-points, light settings) to 43 s (64 k-points, spin-polarised, light settings) on 4 vCPUs (Intel Xeon), summing to 99 s.", "r²SCAN single point, 11 runs (spin-polarised): from 13 s (22 atoms, 72 k-points, light settings) to 2.5 min (44 atoms, 128 k-points) on 16 vCPUs, summing to 8.0 min.", "r²SCAN relaxation (22 atoms, 96 k-points, spin-polarised, 5 steps): 26 s on 16 vCPUs (AMD EPYC).", "r²SCAN single point with band energies, 2 runs (22 atoms, 256 k-points, spin-polarised): 53 s (bands at 73 k-points) and 56 s (bands at 13 k-points) on 16 vCPUs (Intel Xeon).", "Together these used 2.9 vCPU-hours."]}}